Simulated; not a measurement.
{"formula": "VO2", "space_group": "Pnma", "property": "magnetic ground state among collinear orders", "method": {"name": "r²SCAN+U (U = 1 eV on V)", "program": "dft", "known_error": "On oxides and halides with a U in our tests, it told rightly whether a magnet has a net moment or is an antiferromagnet in 158 of 184, missed measured ordered moments by 0.3 μB on average, and gave an order to 10 of 11 that really have none. Its competing phases and elements may have used any of our builds. Put on one zero, their energies agreed within 0.13 meV per atom in nine of ten, but about one magnetic run in fifty ended in another state."}, "notes": ["The moments are spins alone, and a site's is that within a sphere whose radius is about 0.4 of its atom's shortest bond.", "A label such as V1 counts that element's sites, in the structure's order.", "A crystal with this formula and space group has been made, but this one began from another, predicted structure, and needn't have the same arrangement of atoms.", "A U can give moments to a compound with one d electron that really has none, as it does the metal SrVO₃, and VO₂, whose ions really pair."], "caution": "Some of these results are doubtful; see the notes after them.", "values": {"magnetic_order": "ferromagnetic", "kind_of_order_is_decided_in_this_method": true, "net_moment_μB_per_formula_unit": 1.0, "magnetisation_T": 0.35, "site_moments_μB": {"V1": 0.8, "V2": 0.81, "O1": -0.06, "O2": -0.03, "O3": -0.05, "O4": -0.04}, "list_of_orders": [{"order": "parallel spins", "energy_meV_per_magnetic_atom": 0}, {"order": "spins opposed in none of the V2–V2 pairs at 2.93 Å, half of the V1–V2 pairs at 3.44 Å and none at 3.48 Å", "energy_meV_per_magnetic_atom": 4.1}, {"order": "spins opposed in all of the V2–V2 pairs at 2.93 Å, half of the V1–V2 pairs at 3.44 Å and none at 3.48 Å", "energy_meV_per_magnetic_atom": 8.0}]}, "structure": {"cell": {"a": 8.593, "b": 3.021, "c": 10.179}, "sites": [["V", "4c", 0.0596, 0.25, 0.1133], ["V", "4c", 0.0811, 0.25, 0.6028], ["O", "4c", 0.0736, 0.25, 0.4289], ["O", "4c", 0.284, 0.25, 0.139], ["O", "4c", 0.3892, 0.25, 0.4849], ["O", "4c", 0.487, 0.25, 0.7234]], "relaxed_in": "r²SCAN+U (U = 1 eV on V)", "starting_structure": "a calculated one from the Alexandria database"}, "ground_state": {"method": "r²SCAN+U", "program": "dft", "energy_above_hull_meV_per_atom": 75}, "notes_on_the_results": {"notes": ["By their coarse meshes of k-points, the list's energies can be several meV off.", "The crystal lies 75 meV per atom above another structure of this formula, one from our own calculations in space group P2_1/c.", "Another structure of this formula, a measured one (COD 3000344) in space group P2_1/c, lies 66 meV per atom below the crystal.", "This is the lowest state found from 19 collinear starts. The list's distances and energies, per V, are from rougher runs with fewer k-points, on the structure relaxed from parallel spins. With the full k-points, and relaxed only where that promised a gain, the best other state lies 4.1 meV per V higher. The list leaves out further states, from +8.3 up.", "The electrons with a U may settle in several states, and this is the lowest that a search found in this cell."]}}